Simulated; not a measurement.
{"formula": "NbIrSn", "space_group": "F-43m", "property": "orbital make-up of the electronic states", "method": {"name": "r²SCAN, with Löwdin's projections of the states", "program": "our DFT code", "known_error": "In our tests on 61 crystals, our DFT code and VASP agreed within 0.05 eV on a centre and 1 point on a share nine times in ten, but another choice of orbitals often changes a share by 10 to 60% of itself, and typically moves a centre by 0.1 eV, or by 0.3 for an early metal's d and 0.7 for a metal's p."}, "notes": ["Our DFT code projects the states on free atoms' orbitals, made orthogonal by Löwdin's method, and our own script averages over energy, so counts and shares are approximate.", "A shell's centre is the mean energy of the middle 80% of its filled states, over all its element's atoms, and its marks are the means around their 10% and 90% points. Its count includes its share of the bonds, so a formally empty shell has one too.", "Energies are from the valence-band top, and states are counted down to −12 eV, or −17 for Nb 4d, Sn 5s and Sn 5p. A shell may have gaps between its marks, so its centre is a mean and needn't be a level. Weight in a distant band can pull a mark far out, and the centre too.", "The shares of the highest filled and the lowest empty state are means over any states that are degenerate with them. Those within 0.3 eV can differ, since a flatter band nearby can outweigh that state.", "The rest of the states lies in shells that aren't named, such as most elements' outer s, or in no orbital, as between the atoms. Most metals' empty p shells aren't projected on, so their neighbours' counts and shares take in part of that weight.", "These states are calculated without spin–orbit coupling, which would split Ir 5d and Sn 5p.", "The remaining notes are on the crystal's structure and ground state.", "In an intermetallic compound, boride, carbide or silicide of a transition metal, the gap in r²SCAN can be too wide as well as too narrow."], "values": {"filled_shells": {"Nb 4d": {"electrons_per_atom": 4.1, "centre_eV": -2.04, "lower_mark_eV": -5.0, "upper_mark_eV": -0.4}, "Ir 5d": {"electrons_per_atom": 8.0, "centre_eV": -2.92, "lower_mark_eV": -4.4, "upper_mark_eV": -1.4}, "Sn 5s": {"electrons_per_atom": 1.3, "centre_eV": -7.72, "lower_mark_eV": -9.0, "upper_mark_eV": -2.9}, "Sn 5p": {"electrons_per_atom": 2.9, "centre_eV": -2.81, "lower_mark_eV": -5.0, "upper_mark_eV": -0.4}}, "shares_within_0.3_eV_of_the_valence_band_top_percent": {"Nb 4d": 39, "Ir 5d": 30, "Sn 5p": 25, "the rest": 6}, "shares_within_0.3_eV_of_the_conduction_band_bottom_percent": {"Nb 4d": 91, "Sn 5p": 5, "Ir 5d": 2, "the rest": 2}, "shares_of_the_highest_filled_state_percent": {"Nb 4d": 41, "Ir 5d": 39, "Sn 5p": 13, "the rest": 7}, "shares_of_the_lowest_empty_state_percent": {"Nb 4d": 99, "the rest": 1}}, "structure": {"cell": {"a": 6.202}, "sites": [["Nb", "4a", 0, 0, 0], ["Ir", "4c", 0.25, 0.25, 0.25], ["Sn", "4b", 0.5, 0.5, 0.5]], "relaxed_in": "r²SCAN", "starting_structure": "a calculated one from the Alexandria database"}, "ground_state": {"method": "r²SCAN", "program": "our DFT code", "energy_above_hull_meV_per_atom": 0, "magnetic_order": "none"}, "run_times": {"this_property": ["Our DFT code, r²SCAN single point with density of states (3 atoms, 8×8×8 k-mesh, 16×16×16 k-mesh for the density of states): 7 s on 4 vCPUs (AMD EPYC)."]}}